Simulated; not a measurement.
{"formula": "TiPtZn", "space_group": "P6_3/mmc", "property": "relaxed structure and formation energy", "method": {"name": "r²SCAN", "program": "our DFT code", "known_error": "On alloys and other crystals with few anions or none in our tests, it missed measured formation enthalpies by 0.05 eV per atom and volumes by 1.5% on average. Its competing phases and elements may have used any of our builds. Put on one zero, their energies agreed within 0.13 meV per atom in nine of ten, but about one magnetic run in fifty ended in another state."}, "notes": ["A learned potential took the relaxation's first steps, and DFT finished it. No distortion of lower symmetry was looked for, except any that an order of spins or orbitals brings, so the crystal may be unstable against one.", "The values with spin–orbit coupling rest on a further run, with no atom moved and the spins started along c. All the others leave it out. In our tests on six compounds, our DFT code and VASP differed by 0.01 eV per atom on average in the coupling's effect on the formation energy.", "The hull is built from a list of measured and predicted phases of these elements, in the same method. Most of those were relaxed by a learned potential and then loosely by DFT, which in a few left the potential's cell as it was.", "In our tests the cohesive energies of 22 transition metals missed by 0.4 eV per atom on average, and a compound carries its elements' errors in proportion.", "The states at the Fermi level are averaged over about 0.1 eV.", "The formation energy is relative to ω-Ti (lower in r²SCAN than its usual form), fcc Pt and hcp Zn."], "caution": "Some of these results are doubtful; see the notes after them.", "structure": {"cell": {"a": 4.394, "c": 5.316}, "sites": [["Ti", "2a", 0, 0, 0], ["Pt", "2c", "1/3", "2/3", 0.25], ["Zn", "2d", "1/3", "2/3", 0.75]], "relaxed_in": "r²SCAN", "before_relaxation": {"source": "a calculated one, made by putting other elements into a structure from the Materials Project or the Crystallography Open Database and relaxing it with the learned potential PET-OMat", "space_group": "P6_3/mmc", "cell": {"a": 4.438, "c": 5.334}, "sites": [["Ti", "2a", 0, 0, 0], ["Pt", "2c", "1/3", "2/3", 0.25], ["Zn", "2d", "1/3", "2/3", 0.75]]}}, "values": {"formation_energy_eV_per_atom": -0.75, "energy_above_hull_meV_per_atom": 36, "cohesive_energy_eV_per_atom": 4.7, "band_gap_eV": 0.0, "states_at_fermi_level_per_eV_per_atom": 0.43, "unenhanced_sommerfeld_coefficient_mJ_per_K2_per_mol_of_atoms": 1.02, "density_g_per_cm3": 11.52, "volume_Å3_per_atom": 14.81, "magnetic_order": "antiferromagnetic", "kind_of_order_is_decided_in_this_method": true, "net_moment_μB_per_formula_unit": 0.0, "formation_energy_with_spin_orbit_eV_per_atom": -0.74, "band_gap_with_spin_orbit_eV": 0.0, "states_at_fermi_level_with_spin_orbit_per_eV_per_atom": 0.44, "dimensions_of_bonding": 3, "is_polar": false, "nearest_neighbours_Å": {"Pt–Zn": 2.54, "Ti–Ti": 2.66}, "neighbours": {"Ti": "2 Ti at 2.66 Å, 6 Zn at 2.86 Å and 6 Pt at 2.86 Å", "Pt": "5 Zn (3 at 2.54 and 2 at 2.66 Å) and 6 Ti at 2.86 Å", "Zn": "5 Pt (3 at 2.54 and 2 at 2.66 Å) and 6 Ti at 2.86 Å"}, "shortest_distances_of_other_pairs_Å": {"Pt–Pt": 3.67, "Zn–Zn": 3.67}, "lowest_mixture_of_other_formulas": [{"formula": "TiPtZn2", "space_group": "F-43m", "share_of_atoms": 0.667, "formation_energy_eV_per_atom": -0.599, "structure_is_from": "OQMD"}, {"formula": "TiPt", "space_group": "P2_1/m", "share_of_atoms": 0.333, "formation_energy_eV_per_atom": -1.005, "structure_is_by_analogy": true}], "energy_above_that_mixture_meV_per_atom": -16}, "notes_on_the_results": {"notes": ["The crystal lies 36 meV per atom above another structure of this formula, one built by analogy with a form of TiNiZn, in space group Cmcm. That structure has a formation energy of −0.786 eV per atom and 15.3 Å³ per atom, and is listed with 6 atoms in its primitive cell. On its own mesh of k-points, that structure's gap is zero in r²SCAN.", "Only some starts reach its moments, and DFT often gives such a metal moments that the real one lacks, so this one's may not be real.", "In its magnetic order, a distortion shifts atoms by up to 0.02 Å, which is averaged out in the structure that is given."]}, "run_times": {"relaxation_and_ground_state": ["The learned potential PET-MAD, first guess at the structure, which DFT may not use (6 atoms): 10 s on 4 vCPUs (Intel Xeon).", "Our DFT code, r²SCAN single point, 14 runs: from 6 s (6 atoms, 648 k-points, light settings) to 29 s (12 atoms, 324 k-points, spin-polarised, light settings) on 4 vCPUs (AMD EPYC), summing to 2.8 min.", "Our DFT code, r²SCAN single point, 6 runs (spin-polarised): from 12 s (12 atoms, 400 k-points, light settings) to 1.9 min (24 atoms, 432 k-points) on 16 vCPUs (AMD EPYC), summing to 4.4 min.", "Our DFT code, r²SCAN relaxation, 5 runs: from 8 s (6 atoms, 567 k-points, spin-polarised, 5 steps) to 87 s (24 atoms, 120 k-points, spin-polarised, 6 steps) on 16 vCPUs (AMD EPYC), summing to 2.4 min.", "Our DFT code, r²SCAN relaxation (6 atoms, 567 k-points, 5 steps): 12 s on 4 vCPUs (AMD EPYC).", "Our DFT code, r²SCAN single point with band energies (12 atoms, 864 k-points, bands at 228 k-points, spin-polarised): 63 s on 16 vCPUs (AMD EPYC).", "Our DFT code, r²SCAN single point with density of states (12 atoms, 135 k-points, 1,080-point k-mesh for the density of states, spin-polarised): 26 s on 16 vCPUs (AMD EPYC).", "Our DFT code, r²SCAN+SOC single point with density of states (12 atoms, 135 k-points, 1,080-point k-mesh for the density of states): 98 s on 16 vCPUs (AMD EPYC).", "Together these used 2.9 vCPU-hours."]}}